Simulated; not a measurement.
{"formula": "TiF4", "space_group": "Pnma", "property": "refractive index and optical absorption", "method": {"name": "r²SCAN+rVV10 by independent particles, moved to HSE06's gap, without excitons, local fields, phonons or spin–orbit coupling", "program": "dft", "known_error": "In our tests on 54 crystals with direct gaps over 1.2 eV, it missed the refractive index measured below the gap by 3% on average, while Abbe numbers were about a quarter too high, and absorption near the edge was often only half the measured."}, "notes": ["Local fields would lower the index and the absorption most for light polarised perpendicular to its chains.", "The onsets share the error of HSE06's gap. We have no test on such crystals, and in our tests on other compounds of early transition metals HSE06 was usually wider than the measured gap, mostly an edge of absorption, by 0.4 to 1.0 eV.", "The remaining notes are on the crystal's structure and ground state.", "A real form can lie above another if it is made at high pressure or temperature. DFT can also misrank two forms, as r²SCAN puts rutile above anatase, and hcp Co above bcc.", "The gap of a halide in r²SCAN+rVV10 is typically 25 to 35% too narrow, by our tests."], "caution": "The crystal's structure or ground state is in some doubt; see the notes after the results.", "structure": {"cell": {"a": 22.131, "b": 3.859, "c": 9.401}, "sites": [["Ti", "4c", 0.0732, 0.25, 0.1434], ["Ti", "4c", 0.0983, 0.25, 0.5522], ["Ti", "4c", 0.2366, 0.25, 0.297], ["F", "4c", 0.0242, 0.25, 0.6169], ["F", "4c", 0.0694, 0.25, 0.3549], ["F", "4c", 0.0895, 0.25, 0.9633], ["F", "4c", 0.1386, 0.25, 0.7114], ["F", "4c", 0.1606, 0.25, 0.1847], ["F", "4c", 0.1769, 0.25, 0.4511], ["F", "4c", 0.2715, 0.25, 0.7992], ["F", "4c", 0.2753, 0.25, 0.1348], ["F", "4c", 0.296, 0.25, 0.4189], ["F", "4c", 0.3997, 0.25, 0.0345], ["F", "4c", 0.4218, 0.25, 0.6605], ["F", "4c", 0.4943, 0.25, 0.365]], "relaxed_in": "r²SCAN+rVV10", "starting_structure": "a calculated one from the Materials Project"}, "values": {"refractive_index_at_long_wavelengths": 1.6, "electronic_permittivity": 2.56, "refractive_index_at_589_nm": 1.62, "refractive_index_at_589_nm_by_polarisation": {"along a": 1.66, "along b": 1.53, "along c": 1.66}, "birefringence_at_long_wavelengths": 0.123, "birefringence_at_589_nm": 0.131, "abbe_number": 43, "onset_of_direct_absorption_at_1_per_μm_eV": 6.93, "onset_above_band_gap_eV": 0.47, "onset_of_direct_absorption_at_10_per_μm_eV": 7.04, "direct_absorption_at_589_nm_per_μm": 0, "efficiency_of_an_ideal_solar_cell_0.5_μm_thick_by_direct_absorption_percent": 0.0}, "ground_state": {"method": "r²SCAN+rVV10", "program": "dft", "energy_above_hull_meV_per_atom": 9, "magnetic_order": "none"}, "notes_on_the_results": {"notes": ["Every transition is moved up by 1.64 eV, which makes the least direct gap 6.46 eV, as in HSE06. That is also its band gap.", "The transition across r²SCAN+rVV10's least direct gap, at Γ, is forbidden or nearly so: its Kane energy 2|p|²/m is under 0.01 eV. The first transition at that point whose mean Kane energy is 1 eV or more lies 0.57 eV higher.", "Direct absorption that is under 1 per μm, but can still matter in a thick piece, begins at the least direct gap of 6.46 eV.", "The polarisations' onsets lie close together: their spread, from where one reaches 1 per μm to where all do, is 0.01 eV.", "Up to 13 eV, the mean ε₂, smoothed, has peaks of 6.4 at 7.7 eV, 3.8 at 10.8 eV and 1.2 at 12.7 eV.", "The remaining notes are on the crystal's structure and ground state.", "The crystal lies 9 meV per atom above another structure of this formula, one from our own calculations in space group P-42_1m."]}, "run_times": {"this_property": ["HSE06 single point with band energies (60 atoms, 10 k-points, bands at 6 k-points): 62 s on 32 vCPUs (AMD EPYC).", "r²SCAN+rVV10 single point with independent-particle optics, 2 runs (60 atoms, 24 k-points): 57 s (1 k-point for the optics, 170 empty bands) and 16 min (234 empty bands) on 16 vCPUs (AMD EPYC).", "Together these used 5.1 vCPU-hours."]}}